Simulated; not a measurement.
{"formula": "Sr2PtCu3", "space_group": "Pmm2", "property": "optical response and colour of a metal", "method": {"name": "r²SCAN", "program": "dft", "known_error": "In our tests on 21 metals, its reflectance near 633 nm missed the measured one by 4 percentage points in the median, but by 19 to 28 in copper, TiN and AuAl₂, and in an earlier test by 38 in VN."}, "notes": ["The spectrum is that of independent particles, without local fields or spin–orbit coupling. The free electrons' damping isn't calculated, but taken as 0.1 eV. The transitions between bands are smeared by 0.1 eV, and their lifetimes, which would smooth peaks and dips, are left out.", "A reflectance is a flat surface's at normal incidence, and the colour is that of its mirror reflection in daylight. They and ε are means over polarisations. The film is free-standing and has that mean ε, and the sunlight is AM1.5G. The sphere is far smaller than the wavelength, and a value for a range is a mean over photon energy.", "r²SCAN puts the filled d bands of Cu too high, so any transitions from them begin too low, in a true metal by some tenths of an eV.", "The lowest plasmon is taken as the first energy at which ε₁ rises through zero with an ε₂ under 2, or under 5 if that zero is sharp. The strongest peak of energy loss can lie far higher."], "values": {"unscreened_plasma_energy_of_free_electrons_eV": 4.37, "least_unscreened_plasma_energy_over_polarisations_eV": 3.73, "polarisation_of_plasmon_and_onset": "along c", "lowest_plasmon_eV": 7.23, "interband_onset_eV": null, "reflectance_percent": {"450 nm": 47, "550 nm": 45, "633 nm": 46, "650 nm": 46}, "permittivity_at_633_nm": {"ε1": 0.1, "ε2": 12}, "interband_ε2": {"0.5 eV": 39, "0.75 eV": 13, "1 eV": 11, "1.25 eV": 12, "1.5 eV": 13, "2 eV": 11, "3 eV": 9.5, "5 eV": 4.1}, "colour_CIELAB": {"L*": 73, "a*": 1, "b*": -1, "C*": 2}, "sunlight_absorbed_by_an_opaque_piece_percent": 47, "daylight_through_a_10_nm_film_percent": 37, "width_of_hyperbolic_range_eV": 0.0, "absorption_of_a_small_sphere_in_water_um2_per_um3": {"400 to 700 nm": 19, "700 to 1350 nm": 11}, "mean_interband_ε2_from_800_to_2500_nm": 15}, "structure": {"cell": {"a": 4.231, "b": 4.263, "c": 7.383}, "sites": [["Sr", "1a", 0, 0, 0], ["Sr", "1b", 0, 0.5, 0.4815], ["Pt", "1c", 0.5, 0, 0.3259], ["Cu", "1c", 0.5, 0, 0.6634], ["Cu", "1d", 0.5, 0.5, 0.1499], ["Cu", "1d", 0.5, 0.5, 0.8228]], "relaxed_in": "r²SCAN", "starting_structure": "a calculated one from the Alexandria database"}, "ground_state": {"method": "r²SCAN", "program": "dft", "energy_above_hull_meV_per_atom": 60, "magnetic_order": "none"}, "notes_on_the_results": {"notes": ["The free electrons' plasma energy is 4.37 eV (3.7 along a, 4.6 along b and 4.7 along c). The plasmon is given for light polarised along c, where the crystal conducts best. With the transitions between bands, the lowest plasmon lies at 7.23 eV, where that polarisation's ε₁ rises through zero and ε₂, with the free electrons' part, is 1.0. By axis, the lowest plasmons are: 7.73 eV (a zero at 1.37 eV is too damped) along a, 7.11 eV along b and 7.23 eV along c.", "For light polarised along c, the ε₂ of the transitions between bands is already over 1 at 0.3 eV, the lowest energy that is looked at, so no onset is given. A clear window, in which it stays under 1 just above the plasmon, is looked for only where the plasmon lies under 5 eV.", "At 633 nm, by axis, ε is 7.4 + 6.2i along a, −3.1 + 15i along b and −4.0 + 14i along c. Depending on the polarisation, it reflects 29% along a, 53% along b and 54% along c, a contrast of 25 points.", "Between 0.5 and 5 eV, a small sphere of it in water absorbs with its most prominent peak at 1.24 eV, where its cross-section for each volume is 16 μm² per μm³ and ε is −2.4 + 3.8i for the polarisation that absorbs most. By 5 eV that cross-section has risen further, to 129. The sphere's plasmon needs ε₁ near −3.5 and a small ε₂.", "From 1.37 eV to 4.04 eV, ε₁ is negative for one polarisation and positive for another, and that is the widest of several such stretches. But to count as hyperbolic it has to be larger in size than ε₂ in both, and no such range is 0.05 eV wide. Within that stretch it comes nearest at 3.00 eV, where ε is 4.0 + 8.3i along a, −4.9 + 10i along b and −5.0 + 10i along c."]}, "run_times": {"this_property": ["r²SCAN single point with independent-particle optics (6 atoms, 400 k-points, 100-point k-mesh for the optics, 102 bands, k·p interpolation between the k-points): 72 s on 4 vCPUs (AMD EPYC)."]}}